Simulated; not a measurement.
{"formula": "Hf3RuZn2", "space_group": "P4/mmm", "property": "plasma frequency and Fermi velocity", "method": {"name": "r²SCAN", "program": "The DFT code and BoltzTraP2 26.3.1", "known_error": "In our tests on 28 metals, its plasma frequencies missed the measured ones by 13% in the median and were mostly too high, most of all in the magnets Fe and FeSn, at 1.7 and 2.6 times the measured."}, "notes": ["BoltzTraP2 interpolated the bands from 1200 irreducible k-points. The sums over the Fermi surface are at 300 K, without spin–orbit coupling. The plasma frequency is Drude's, unscreened. All electrons are taken to have one mean free path λ, which isn't calculated. Correlations that make electrons heavier are left out."], "structure": {"cell": {"a": 3.25, "c": 9.874}, "sites": [["Hf", "1a", 0, 0, 0], ["Hf", "2g", 0, 0, 0.338], ["Ru", "1d", 0.5, 0.5, 0.5], ["Zn", "2h", 0.5, 0.5, 0.1672]], "relaxed_in": "r²SCAN", "starting_structure": "a calculated one from the Alexandria database"}, "values": {"plasma_frequency_eV": 2.2, "rms_fermi_velocity_1e5_m_per_s": 3.98, "resistivity_times_mean_free_path_1e-16_ohm_m2": 42.1, "lowest_plasma_frequency_eV": 2.03, "highest_plasma_frequency_eV": 2.52, "resistivity_times_mean_free_path_along_best_axis_1e-16_ohm_m2": 31.4, "resistivity_times_mean_free_path_along_worst_axis_1e-16_ohm_m2": 50.8}, "ground_state": {"method": "r²SCAN", "program": "dft", "energy_above_hull_meV_per_atom": 23, "magnetic_order": "none"}, "notes_on_the_results": {"notes": ["The plasma frequency is 2.03 eV in the ab plane and 2.52 along c, with a root mean square of 2.20. On their own k-mesh, these sums have 0.20 states per eV and atom at the Fermi level.", "The resistivity times λ is 50.8 × 10⁻¹⁶ Ω m² in the ab plane and 31.4 along c, with a harmonic mean of 42.1."]}, "run_times": {"this_property": ["r²SCAN single point with band energies, 5 runs (6 atoms, 432 k-points): from 13 s (bands at 84 k-points) to 28 s (bands at 320 k-points) on 4 vCPUs (AMD EPYC), summing to 1.9 min.", "r²SCAN single point with band energies, 2 runs (6 atoms, 432 k-points): 11 s (bands at 462 k-points) and 20 s (bands at 1,200 k-points) on 16 vCPUs (AMD EPYC).", "BoltzTraP2, band interpolation and Boltzmann transport, 4 runs (6 atoms, 5 bands): from 3 s (84 irreducible k-points) to 10 s (1,200 irreducible k-points) on 4 vCPUs (AMD EPYC), summing to 20 s.", "Together these used 17 vCPU-minutes."]}}